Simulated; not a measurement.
{"formula": "C6H8MnO4", "space_group": "C2/c", "property": "lattice thermal conductivity", "of": {"temperature_K": 600}, "method": {"name": "the phonons' Boltzmann equation with three-phonon, four-phonon and isotope scattering but none by spins, and wave-like tunnelling between branches, on forces from r²SCAN+rVV10", "program": "The DFT code, phono3py 4.13 and FourPhonon 1.3, with our own scripts for the force constants", "known_error": "In our tests near 300 K, some in PBEsol, crystals that were too anharmonic for this method or had imaginary modes came out at 0.3 to 4 times the measured value."}, "notes": ["The forces are those of the antiferromagnetic state that was calculated, at 0 K. Heat that the spins carry is left out, and so is their scattering of phonons. That scattering would lower the lattice's part, above all where the spins are disordered. In our test at 300 K, MnF₂, MnO and MnTe, and NiO and Fe₂O₃ with a U, came out at 0.7 to 1.4 times their measured conductivities, but Cr₂O₃ at 3.4 times.", "An element's sites are numbered in the order in which the structure lists them.", "Wavevectors q are in the reciprocal axes of the conventional cell.", "The remaining notes are on the crystal's structure and ground state.", "Without a U, the gap in r²SCAN+rVV10 of a compound with moments on an open d shell can be several times too narrow.", "r²SCAN+rVV10 can choose the wrong magnetic order, or give one to a crystal that really has none."], "caution": "Some of these results are doubtful; see the notes after them.", "values": {"conductivity_W_per_m_K": null}, "structure": {"cell": {"a": 13.629, "b": 11.492, "c": 4.813, "beta": 108.81}, "sites": [["Mn", "4e", 0, 0.0762, 0.25], ["H", "8f", 0.0836, 0.3465, 0.1452], ["H", "8f", 0.1204, 0.3968, 0.8443], ["H", "8f", 0.2029, 0.4196, 0.2097], ["H", "8f", 0.2296, 0.2041, 0.2738], ["C", "8f", 0.1271, 0.1589, 0.8539], ["C", "8f", 0.149, 0.3585, 0.0635], ["C", "8f", 0.2032, 0.2425, 0.0546], ["O", "8f", 0.0987, 0.0708, 0.9711], ["O", "8f", 0.0957, 0.1801, 0.5837]], "relaxed_in": "r²SCAN+rVV10", "starting_structure": "a measured one from the Crystallography Open Database"}, "ground_state": {"method": "r²SCAN+rVV10", "program": "dft", "energy_above_hull_meV_per_atom": 103, "magnetic_order": "antiferromagnetic"}, "notes_on_the_results": {"notes": ["The conductivity isn't settled, since the calculation gives its phonons a mean width of 38.1% of their frequencies, counting none as over 100%, which is too wide for the method, whose limit is 8%. That width may be the method's error, since the crystal has stiff bonds, with phonons up to 3101 cm⁻¹, and where such bonds swing, as in a molecular ion, this method can overstate four-phonon scattering. Without four-phonon scattering, whose calculated rates are unsure once they are so high, the mean width would be 4.0%. The fitted force constants give no imaginary phonon.", "The solution itself came to 3.13 W/(m K), as a mean over directions. That and the figures below may be far off, and count as no values. In our tests, crystals that were too anharmonic mostly came out at 0.4 to 0.9 times their measured conductivities, but CuI at 4 times. The force constants were fitted to the forces in 70 randomly displaced supercells, with Born charges found by perturbation theory with PBEsol+U, on the crystal as relaxed in that, with a U of 3.9 eV on Mn.", "By direction, the solution came to 2.52 W/(m K) along a, 2.20 along b and 4.41 along c, and its principal values are 2.20, 2.52 and 4.65. The lowest lies along b.", "The heat capacity is 2.79 MJ/(m³ K). In displacements as large as classical thermal motion's, the cubic forces are 18% of the harmonic ones. The strongest bonds set that figure, which says little of a loosely held atom. Over all the modes, most of which carry little heat, the phonons' widths are on average 38.1% of their frequencies, and would be 4.0% without four-phonon scattering. Four-phonon collisions make 63% of the scattering of those that carry the heat.", "Half of the heat is carried by phonons below 48 cm⁻¹, and nine tenths below 316, in a spectrum that reaches 3101 and whose widest gap runs from 1609 to 3015. Half is carried by free paths of over 1.9 nm, in modes that hold 0.42% of the heat capacity. Half is carried by phonons that are faster than 2.4 km/s, and half by those that live longer than 0.79 ps. These medians follow whichever modes still carry the heat, so more scattering can raise them. Those figures are of the mean over directions. In the worst one, half of the heat is carried by modes that hold 0.15% of the heat capacity, and the carriers' velocities have a median component that way of 1.5 km/s, and their lifetimes a median of 0.80 ps. In the best, those are 0.18%, 2.3 km/s and 1.1 ps.", "By frequency, in steps of 100 cm⁻¹ from zero, the shares of the heat are 77, 10, 2, 4, 1 and 1%, with 5% above 600. By branch, counted from the lowest at each wavevector, the first 6 carry 22, 29, 20, 1, 1 and 1%, and the other 108 together 25%.", "These are the 8 modes with the largest shares of the heat on this mesh of 126 wavevectors, each with its number of equivalent wavevectors, its frequency, speed and lifetime, and their joint share: branch 3 at q = (0, 0, 1/7), ×2, 53 cm⁻¹, 4.1 km/s, 1.8 ps, 8.8%; branch 1 at q = (0, 0, 1/7), ×2, 25 cm⁻¹, 2.5 km/s, 3.5 ps, 6.3%; branch 2 at q = (0, 1/3, 1/7), ×4, 44 cm⁻¹, 2.4 km/s, 2.0 ps, 5.7%; branch 2 at q = (1/3, 0, 0), ×2, 29 cm⁻¹, 3.2 km/s, 1.9 ps, 4.8%; branch 2 at q = (0, 0, 1/7), ×2, 31 cm⁻¹, 3.0 km/s, 1.4 ps, 3.8%; branch 1 at q = (0, 1/3, 1/7), ×4, 35 cm⁻¹, 2.8 km/s, 0.81 ps, 3.1%; branch 2 at q = (1/3, 1/3, 0), ×4, 31 cm⁻¹, 2.1 km/s, 1.5 ps, 3.1%; branch 2 at q = (1/3, 0, 1/7), ×2, 44 cm⁻¹, 2.9 km/s, 1.7 ps, 3.1%. The modes nearest Γ also stand for the longer waves that the mesh misses, so their shares, and those of the lowest frequencies, depend on the mesh. The four-phonon rates are sampled at random, so the lifetime and share of a mode that is scattered mostly that way can be far off.", "It would be 15% higher without four-phonon scattering, the same with one isotope of each element, and the same by relaxation times. Tunnelling between modes gives 96% of it, or 3.0 W/(m K), which is left out of the shares of the heat above. In grains of 100 nm, whose walls scatter every phonon, it is 3.12 W/(m K), or 100% as much. That includes 3.0 W/(m K) of tunnelling, which was calculated again with the walls' scattering added to the modes' widths. Of the heat in those grains, tunnelling aside, half is carried below 50 cm⁻¹ and nine tenths below 326, and the lowest three branches carry 70%. With tunnelling, the conductivity within such a grain is 2.52 W/(m K) along a, 2.20 along b and 4.40 along c. Tunnelling isn't calculated again for the mean values without four-phonon scattering and with one isotope of each element, but is held at 3.0 W/(m K).", "By the fitted force constants, the lowest optical mode at Γ is 67 cm⁻¹, with 57% of its kinetic energy on C (42% on C2), 25% on O (17% on O2) and 18% on H; and the lowest mode of the waves that double the cell, at the zone-boundary point q = (1, 0, 0), is 17 cm⁻¹, with 58% of its kinetic energy on C (23% on C2 and 21% on C3) and 30% on O (21% on O2). Under 40 cm⁻¹ the fit can be off by tens of cm⁻¹, and can hide a weak instability. A mode can be low because its atoms are heavy, so these shares needn't show which atom is held most loosely.", "At 600 K its phonons are strongly damped. Heat then also shifts their frequencies, which is left out, and can change the value by a third or more. The widths and the four-phonon share may be too high, and the conductivity too low, since the crystal has stiff bonds, with phonons up to 3101 cm⁻¹, and where such bonds swing, as in a molecular ion, this method can overstate four-phonon scattering. Hydrogen's zero-point motion is large, and its effect on the force constants is left out. In our test, r²SCAN gave LiH 1.5 times its measured conductivity, and NaH 3 times a pressed pellet's.", "In its harmonic spectrum, by frozen waves, a mode at Γ or on the zone's boundary is too soft, beside the calculation's noise, to be sure of its frequency or that it's real."]}, "run_times": {"this_property": ["Drawing of randomly displaced supercells: 5 s on 4 vCPUs (AMD EPYC).", "r²SCAN+rVV10 single point, 74 runs (spin-polarised): from 10 s (114 atoms, 3 k-points) to 56 s (190 atoms, 4 k-points) on 16 vCPUs (AMD EPYC), summing to 31 min.", "PBEsol+U single point (38 atoms, 24 k-points, spin-polarised): 25 s on 4 vCPUs (AMD EPYC).", "PBEsol+U single point (38 atoms, 96 k-points, spin-polarised): 23 s on 16 vCPUs (AMD EPYC).", "PBEsol+U relaxation (38 atoms, 24 k-points, spin-polarised, 10 steps): 25 s on 16 vCPUs (AMD EPYC).", "PBEsol+U single point with band energies, 3 runs (38 atoms, 96 k-points, spin-polarised): from 30 s (bands at 29 k-points) to 44 s (bands at 76 k-points) on 16 vCPUs (AMD EPYC), summing to 1.8 min.", "PBEsol+U DFPT permittivity and Born charges with their ground state (38 atoms, 24 k-points, further k-points of its own for the field's response, spin-polarised): 36 s on 16 vCPUs (AMD EPYC).", "phono3py and FourPhonon, phonon Boltzmann transport with three-phonon scattering and randomly sampled four-phonon processes, after a fit of force constants to given forces (38 atoms, 126 three-phonon q-points): 13 min on 16 vCPUs (AMD EPYC).", "Together these used 13 vCPU-hours."]}}